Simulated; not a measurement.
{"material": "monolayer MoTe₂ on HfN(100)", "family": "contacts to monolayer semiconductors", "design": {"channel": "MoTe2", "contact": "HfN", "face": null}, "system": "monolayer MoTe₂ on HfN(100)", "channel": "MoTe₂", "contact": "HfN", "contact_structure": "rock salt", "contact_face": "(100)", "method": "One unstrained sheet on a slab of the contact, relaxed in r²SCAN+rVV10 by our DFT code, with 0.1 eV of Gaussian smearing, from a structure that the learned potential PET-MAD had chosen and relaxed. The free sheet's HSE06 band edges, with spin–orbit shifts from r²SCAN in VASP, are placed by the electrostatic potential at the sheet's innermost atoms. The values are the cells' weighted mean.", "check_against_measurements": {"summary": "Against published spectra of 18 monolayers on clean conductors (such as those of Bruix et al.), hole barriers were 0.20 eV off (root mean square, and 0.64 at worst), and the change from one channel to another 0.13 eV off, while three monolayer transistors' electron barriers (Xing et al. and Liu et al.) were 0.16 to 0.63 eV under the calculated ones. The change from one contact to another is much less sure: in those spectra it was 0.23 eV off, no better than predicting no change (0.20), and in devices, mostly of thicker flakes that were calculated as one sheet, it was 0.34 eV off against 0.42, a gain that rests on one laboratory's series, with only 5 of 14 large calculated changes measured at half their size or more. One more measured contact gave no result, as its relaxation didn't settle. A later comparison, with one spectrum each of MoSSe, WSSe, PtTe₂, phosphorene, arsenene and PbI₂ (such as that of Sakano et al.), was worse: their hole barriers were 0.38 eV off (0.73 for phosphorene), and a change of channel 0.41 eV, against 0.73 for predicting none. Beyond those, only the dichalcogenides of Mo and W, PtSe₂, InSe and GaSe were compared. The other properties, the metallic compounds and most of the other contacts weren't.", "properties": {"electron barrier": {"bar": "missed, with an error of 0.23 eV in a change of contact in spectra, against 0.20 for predicting no change, though it met the bar in devices and, over all the spectra, for a change of channel", "least_change_taken_as_resolved": "0.45 eV"}, "hole barrier": {"bar": "missed, with an error of 0.23 eV in a change of contact in spectra, against 0.20 for predicting no change, though it met the bar in devices and, over all the spectra, for a change of channel", "least_change_taken_as_resolved": "0.45 eV"}}, "failed": {"a barrier's change between two contacts, against spectra": "an error in a change of 0.23 eV, against a bar of 0.40 and 0.20 for predicting no change, though it beat that against devices"}}, "limits": "This is an ideal, clean and static contact to an undoped sheet, unlike a metal that is evaporated straight onto one. The free sheet's edges are moved rigidly, which leaves out the contact's screening of the gap and the mixing of their states. Barriers read from transistors can be far lower. Only pure Fe, Co and Ni have spin, and no charge density wave is looked for. The sheet can shift one thin slab's work function by up to about 0.3 eV.", "caution": "Some of these results are doubtful; see the notes after them.", "definitions": "The electron barrier is the sheet's conduction edge less the Fermi level, and the hole barrier the Fermi level less its valence edge. The spacing is between the two facing planes of atoms. The work of separation parts the two without letting either relax.", "free_sheet": {"structure": "2H", "lattice_A": [3.539, 3.539], "ionisation_energy_eV": 5.079, "electron_affinity_eV": 3.703}, "values": {"electron_barrier_eV": 0.515, "hole_barrier_eV": 0.861, "work_function_of_slab_underside_eV": 2.299, "vacuum_level_change_on_adding_sheet_eV": 1.933, "rigid_work_of_separation_J_per_m2": 1.56, "spacing_between_outer_planes_A": 3.015}, "cells": [{"contact_thickness": "4 planes", "contact_strains": [-0.0301, -0.04], "area_A2": 75.92, "weight": 0.5, "values": {"electron_barrier_eV": 0.539, "hole_barrier_eV": 0.837, "work_function_of_slab_underside_eV": 2.311, "vacuum_level_change_on_adding_sheet_eV": 1.941, "rigid_work_of_separation_J_per_m2": 1.625, "spacing_between_outer_planes_A": 3.009}, "largest_force_eV_per_A": 0.061, "structure_from_learned_potential": {"cell_A": [[-0.0, 6.129, 0.0], [-12.386, -3.065, 0.0], [0.0, 0.0, 27.667]], "symbols": ["Mo", "Te", "Te", "Mo", "Te", "Te", "Mo", "Te", "Te", "Mo", "Te", "Te", "Mo", "Te", "Te", "Mo", "Te", "Te", "Mo", "Te", "Te", "Hf", "Hf", "Hf", "Hf", "Hf", "Hf", "Hf", "Hf", "N", "N", "N", "N", "N", "N", "N", "N", "Hf", "Hf", "Hf", "Hf", "Hf", "Hf", "Hf", "Hf", "N", "N", "N", "N", "N", "N", "N", "N", "Hf", "Hf", "Hf", "Hf", "Hf", "Hf", "Hf", "Hf", "N", "N", "N", "N", "N", "N", "N", "N", "Hf", "Hf", "Hf", "Hf", "Hf", "Hf", "Hf", "Hf", "N", "N", "N", "N", "N", "N", "N", "N"], "positions_A": [[-22.785, 4.098, 18.859], [-22.754, 6.157, 20.638], [-22.733, 6.138, 17.074], [-19.257, 4.114, 18.854], [-19.217, 6.155, 20.652], [-19.19, 6.149, 17.054], [-20.971, 7.189, 18.854], [-21.007, 9.22, 20.658], [-21.038, 9.214, 17.049], [-15.7, 4.12, 18.855], [-15.685, 6.15, 20.665], [-15.674, 6.153, 17.051], [-17.442, 7.171, 18.858], [-17.47, 9.222, 20.643], [-17.492, 9.204, 17.07], [-12.143, 4.124, 18.855], [-12.153, 6.15, 20.667], [-12.168, 6.153, 17.048], [-13.92, 7.162, 18.862], [-13.919, 9.222, 20.64], [-13.918, 9.196, 17.076], [-0.005, -0.001, 13.946], [-3.091, -0.001, 13.945], [-6.178, -0.001, 13.965], [-9.275, -0.001, 13.983], [0.006, 3.065, 13.995], [-3.1, 3.065, 13.996], [-6.205, 3.065, 13.984], [-9.303, 3.064, 13.966], [-10.836, -1.53, 13.957], [-1.546, 1.535, 13.958], [-4.641, 1.535, 13.956], [-7.737, 1.532, 13.954], [-10.835, 1.528, 13.957], [-1.546, 4.593, 13.958], [-4.642, 4.592, 13.957], [-7.74, -1.534, 13.954], [-10.838, 1.532, 11.645], [-1.548, 4.597, 11.645], [-4.645, 4.597, 11.645], [-7.741, -1.532, 11.645], [-10.838, -1.532, 11.645], [-1.548, 1.532, 11.645], [-4.645, 1.532, 11.645], [-7.741, 1.532, 11.645], [-9.289, 3.065, 11.787], [-12.386, -3.065, 11.787], [-3.096, 0.0, 11.787], [-6.193, 0.0, 11.787], [-9.289, 0.0, 11.787], [-12.386, 0.0, 11.787], [-3.096, 3.065, 11.787], [-6.193, 3.065, 11.787], [-9.289, 0.0, 9.443], [0.0, 3.065, 9.443], [-3.096, 3.065, 9.443], [-6.193, 3.065, 9.443], [-9.289, 3.065, 9.443], [0.0, 0.0, 9.443], [-3.096, 0.0, 9.443], [-6.193, 0.0, 9.443], [-7.741, 1.532, 9.351], [-10.838, 1.532, 9.351], [-1.548, 4.597, 9.351], [-4.645, 4.597, 9.351], [-7.741, -1.532, 9.351], [-10.838, -1.532, 9.351], [-1.548, 1.532, 9.351], [-4.645, 1.532, 9.351], [-7.741, -1.532, 7.214], [-10.838, -1.532, 7.214], [-1.548, 1.532, 7.214], [-4.645, 1.532, 7.214], [-7.741, 1.532, 7.214], [-10.838, 1.532, 7.214], [-1.548, 4.597, 7.214], [-4.645, 4.597, 7.214], [-6.193, 0.0, 7.0], [-9.289, 0.0, 7.0], [0.0, 3.065, 7.0], [-3.096, 3.065, 7.0], [-6.193, 3.065, 7.0], [-9.289, 3.065, 7.0], [0.0, 6.129, 7.0], [-3.096, 0.0, 7.0]]}, "structure_after_dft": {"cell_A": [[-0.0, 6.129, 0.0], [-12.386, -3.065, 0.0], [0.0, 0.0, 27.667]], "symbols": ["Mo", "Te", "Te", "Mo", "Te", "Te", "Mo", "Te", "Te", "Mo", "Te", "Te", "Mo", "Te", "Te", "Mo", "Te", "Te", "Mo", "Te", "Te", "Hf", "Hf", "Hf", "Hf", "Hf", "Hf", "Hf", "Hf", "N", "N", "N", "N", "N", "N", "N", "N", "Hf", "Hf", "Hf", "Hf", "Hf", "Hf", "Hf", "Hf", "N", "N", "N", "N", "N", "N", "N", "N", "Hf", "Hf", "Hf", "Hf", "Hf", "Hf", "Hf", "Hf", "N", "N", "N", "N", "N", "N", "N", "N", "Hf", "Hf", "Hf", "Hf", "Hf", "Hf", "Hf", "Hf", "N", "N", "N", "N", "N", "N", "N", "N"], "positions_A": [[-22.149, 3.96, 18.836], [-22.166, 6.186, 20.516], [-22.153, 6.168, 17.163], [-18.872, 3.91, 18.806], [-18.701, 6.151, 20.495], [-18.7, 6.154, 17.127], [-20.421, 7.506, 18.82], [-20.476, 9.274, 20.823], [-20.543, 9.246, 16.827], [-15.075, 4.136, 18.804], [-15.182, 6.221, 20.575], [-15.173, 6.217, 17.068], [-16.896, 7.354, 18.798], [-16.931, 9.346, 20.609], [-16.894, 9.295, 16.952], [-11.666, 4.203, 18.834], [-11.621, 6.217, 20.65], [-11.655, 6.198, 17.033], [-13.371, 7.273, 18.826], [-13.364, 9.279, 20.661], [-13.305, 9.255, 17.005], [-0.026, 0.001, 14.052], [-3.115, -0.001, 14.052], [-6.184, -0.001, 14.036], [-9.266, -0.001, 14.038], [0.025, 3.066, 14.059], [-3.084, 3.069, 14.061], [-6.196, 3.068, 14.076], [-9.308, 3.066, 14.077], [-10.836, -1.537, 13.992], [-1.553, 1.536, 13.985], [-4.646, 1.544, 13.961], [-7.735, 1.545, 13.961], [-10.834, 1.534, 13.986], [-1.549, 4.592, 13.986], [-4.647, 4.586, 13.978], [-7.738, -1.549, 13.963], [-10.838, 1.532, 11.7], [-1.548, 4.597, 11.7], [-4.645, 4.597, 11.7], [-7.741, -1.532, 11.7], [-10.838, -1.532, 11.7], [-1.548, 1.532, 11.7], [-4.645, 1.532, 11.7], [-7.741, 1.532, 11.7], [-9.289, 3.065, 11.827], [-12.386, -3.065, 11.827], [-3.096, 0.0, 11.827], [-6.193, 0.0, 11.827], [-9.289, 0.0, 11.827], [-12.386, 0.0, 11.827], [-3.096, 3.065, 11.827], [-6.193, 3.065, 11.827], [-9.289, 0.0, 9.496], [0.0, 3.065, 9.496], [-3.096, 3.065, 9.496], [-6.193, 3.065, 9.496], [-9.289, 3.065, 9.496], [0.0, 0.0, 9.496], [-3.096, 0.0, 9.496], [-6.193, 0.0, 9.496], [-7.741, 1.532, 9.396], [-10.838, 1.532, 9.396], [-1.548, 4.597, 9.396], [-4.645, 4.597, 9.396], [-7.741, -1.532, 9.396], [-10.838, -1.532, 9.396], [-1.548, 1.532, 9.396], [-4.645, 1.532, 9.396], [-7.741, -1.532, 7.263], [-10.838, -1.532, 7.263], [-1.548, 1.532, 7.263], [-4.645, 1.532, 7.263], [-7.741, 1.532, 7.263], [-10.838, 1.532, 7.263], [-1.548, 4.597, 7.263], [-4.645, 4.597, 7.263], [-6.193, 0.0, 7.079], [-9.289, 0.0, 7.079], [0.0, 3.065, 7.079], [-3.096, 3.065, 7.079], [-6.193, 3.065, 7.079], [-9.289, 3.065, 7.079], [0.0, 6.129, 7.079], [-3.096, 0.0, 7.079]]}}, {"contact_thickness": "5 planes", "contact_strains": [-0.0301, -0.04], "area_A2": 75.92, "weight": 0.5, "values": {"electron_barrier_eV": 0.491, "hole_barrier_eV": 0.885, "work_function_of_slab_underside_eV": 2.287, "vacuum_level_change_on_adding_sheet_eV": 1.925, "rigid_work_of_separation_J_per_m2": 1.495, "spacing_between_outer_planes_A": 3.022}, "largest_force_eV_per_A": 0.021, "structure_from_learned_potential": {"cell_A": [[-0.0, 6.129, 0.0], [-12.386, -3.065, 0.0], [0.0, 0.0, 30.005]], "symbols": ["Mo", "Te", "Te", "Mo", "Te", "Te", "Mo", "Te", "Te", "Mo", "Te", "Te", "Mo", "Te", "Te", "Mo", "Te", "Te", "Mo", "Te", "Te", "Hf", "Hf", "Hf", "Hf", "Hf", "Hf", "Hf", "Hf", "N", "N", "N", "N", "N", "N", "N", "N", "Hf", "Hf", "Hf", "Hf", "Hf", "Hf", "Hf", "Hf", "N", "N", "N", "N", "N", "N", "N", "N", "Hf", "Hf", "Hf", "Hf", "Hf", "Hf", "Hf", "Hf", "N", "N", "N", "N", "N", "N", "N", "N", "Hf", "Hf", "Hf", "Hf", "Hf", "Hf", "Hf", "Hf", "N", "N", "N", "N", "N", "N", "N", "N", "Hf", "Hf", "Hf", "Hf", "Hf", "Hf", "Hf", "Hf", "N", "N", "N", "N", "N", "N", "N", "N"], "positions_A": [[-12.147, 1.061, 21.192], [-12.158, 3.084, 23.005], [-12.174, 3.087, 19.384], [-8.59, 1.058, 21.189], [-8.627, 3.09, 22.993], [-8.658, 3.084, 19.386], [-10.406, 4.097, 21.195], [-10.373, 6.156, 22.975], [-10.353, 6.138, 19.411], [-5.06, 1.04, 21.194], [-5.09, 3.092, 22.979], [-5.111, 3.074, 19.408], [-6.877, 4.114, 21.19], [-6.836, 6.154, 22.988], [-6.808, 6.148, 19.391], [-1.54, 1.029, 21.2], [-1.539, 3.091, 22.974], [-1.538, 3.067, 19.417], [-3.322, 4.122, 21.192], [-3.305, 6.149, 23.003], [-3.293, 6.152, 19.387], [0.006, 0.0, 16.312], [-3.1, 0.0, 16.312], [-6.206, 0.0, 16.298], [-9.304, -0.0, 16.278], [-0.006, 3.064, 16.258], [-3.09, 3.064, 16.258], [-6.178, 3.064, 16.278], [-9.274, 3.065, 16.298], [-10.835, -1.536, 16.302], [-1.546, 1.528, 16.302], [-4.642, 1.528, 16.302], [-7.74, 1.531, 16.3], [-10.836, 1.535, 16.303], [-1.546, 4.6, 16.304], [-4.641, 4.6, 16.302], [-7.737, -1.532, 16.3], [-10.838, 1.532, 13.989], [-1.548, 4.597, 13.989], [-4.645, 4.597, 13.989], [-7.741, -1.532, 13.989], [-10.838, -1.532, 13.989], [-1.548, 1.532, 13.989], [-4.645, 1.532, 13.989], [-7.741, 1.532, 13.989], [-9.289, 3.065, 14.092], [-12.386, -3.065, 14.092], [-3.096, 0.0, 14.092], [-6.193, 0.0, 14.092], [-9.289, 0.0, 14.092], [-12.386, 0.0, 14.092], [-3.096, 3.065, 14.092], [-6.193, 3.065, 14.092], [-9.289, 0.0, 11.77], [0.0, 3.065, 11.77], [-3.096, 3.065, 11.77], [-6.193, 3.065, 11.77], [-9.289, 3.065, 11.77], [0.0, 0.0, 11.77], [-3.096, 0.0, 11.77], [-6.193, 0.0, 11.77], [-7.741, 1.532, 11.678], [-10.838, 1.532, 11.678], [-1.548, 4.597, 11.678], [-4.645, 4.597, 11.678], [-7.741, -1.532, 11.678], [-10.838, -1.532, 11.678], [-1.548, 1.532, 11.678], [-4.645, 1.532, 11.678], [-7.741, -1.532, 9.416], [-10.838, -1.532, 9.416], [-1.548, 1.532, 9.416], [-4.645, 1.532, 9.416], [-7.741, 1.532, 9.416], [-10.838, 1.532, 9.416], [-1.548, 4.597, 9.416], [-4.645, 4.597, 9.416], [-6.193, 0.0, 9.459], [-9.289, 0.0, 9.459], [0.0, 3.065, 9.459], [-3.096, 3.065, 9.459], [-6.193, 3.065, 9.459], [-9.289, 3.065, 9.459], [0.0, 6.129, 9.459], [-3.096, 0.0, 9.459], [-6.193, 3.065, 7.249], [-9.289, 3.065, 7.249], [0.0, 0.0, 7.249], [-3.096, 0.0, 7.249], [-6.193, 0.0, 7.249], [-9.289, 0.0, 7.249], [0.0, 3.065, 7.249], [-3.096, 3.065, 7.249], [-4.645, 4.597, 7.0], [-7.741, -1.532, 7.0], [-10.838, -1.532, 7.0], [-1.548, 1.532, 7.0], [-4.645, 1.532, 7.0], [-7.741, 1.532, 7.0], [-10.838, 1.532, 7.0], [-1.548, 4.597, 7.0]]}, "structure_after_dft": {"cell_A": [[-0.0, 6.129, 0.0], [-12.386, -3.065, 0.0], [0.0, 0.0, 30.005]], "symbols": ["Mo", "Te", "Te", "Mo", "Te", "Te", "Mo", "Te", "Te", "Mo", "Te", "Te", "Mo", "Te", "Te", "Mo", "Te", "Te", "Mo", "Te", "Te", "Hf", "Hf", "Hf", "Hf", "Hf", "Hf", "Hf", "Hf", "N", "N", "N", "N", "N", "N", "N", "N", "Hf", "Hf", "Hf", "Hf", "Hf", "Hf", "Hf", "Hf", "N", "N", "N", "N", "N", "N", "N", "N", "Hf", "Hf", "Hf", "Hf", "Hf", "Hf", "Hf", "Hf", "N", "N", "N", "N", "N", "N", "N", "N", "Hf", "Hf", "Hf", "Hf", "Hf", "Hf", "Hf", "Hf", "N", "N", "N", "N", "N", "N", "N", "N", "Hf", "Hf", "Hf", "Hf", "Hf", "Hf", "Hf", "Hf", "N", "N", "N", "N", "N", "N", "N", "N"], "positions_A": [[-11.645, 1.095, 21.164], [-11.618, 3.13, 22.964], [-11.656, 3.117, 19.385], [-8.043, 1.338, 21.154], [-8.099, 3.121, 23.149], [-8.175, 3.095, 19.174], [-9.756, 3.978, 21.165], [-9.771, 6.172, 22.869], [-9.759, 6.158, 19.474], [-4.498, 1.181, 21.137], [-4.545, 3.204, 22.923], [-4.502, 3.164, 19.33], [-6.504, 3.906, 21.134], [-6.313, 6.131, 22.838], [-6.31, 6.142, 19.453], [-1.0, 1.13, 21.159], [-0.968, 3.134, 22.994], [-0.918, 3.116, 19.343], [-2.668, 4.154, 21.142], [-2.789, 6.212, 22.931], [-2.787, 6.212, 19.394], [0.026, 0.0, 16.342], [-3.084, 0.003, 16.342], [-6.195, 0.002, 16.366], [-9.308, 0.001, 16.358], [-0.025, 3.064, 16.333], [-3.118, 3.064, 16.325], [-6.185, 3.064, 16.304], [-9.267, 3.062, 16.323], [-10.835, -1.531, 16.358], [-1.549, 1.526, 16.355], [-4.647, 1.521, 16.353], [-7.737, 1.517, 16.333], [-10.837, 1.528, 16.362], [-1.552, 4.601, 16.356], [-4.647, 4.608, 16.341], [-7.736, -1.519, 16.331], [-10.838, 1.532, 14.074], [-1.548, 4.597, 14.074], [-4.645, 4.597, 14.074], [-7.741, -1.532, 14.074], [-10.838, -1.532, 14.074], [-1.548, 1.532, 14.074], [-4.645, 1.532, 14.074], [-7.741, 1.532, 14.074], [-9.289, 3.065, 14.094], [-12.386, -3.065, 14.094], [-3.096, 0.0, 14.094], [-6.193, 0.0, 14.094], [-9.289, 0.0, 14.094], [-12.386, 0.0, 14.094], [-3.096, 3.065, 14.094], [-6.193, 3.065, 14.094], [-9.289, 0.0, 11.799], [0.0, 3.065, 11.799], [-3.096, 3.065, 11.799], [-6.193, 3.065, 11.799], [-9.289, 3.065, 11.799], [0.0, 0.0, 11.799], [-3.096, 0.0, 11.799], [-6.193, 0.0, 11.799], [-7.741, 1.532, 11.751], [-10.838, 1.532, 11.751], [-1.548, 4.597, 11.751], [-4.645, 4.597, 11.751], [-7.741, -1.532, 11.751], [-10.838, -1.532, 11.751], [-1.548, 1.532, 11.751], [-4.645, 1.532, 11.751], [-7.741, -1.532, 9.448], [-10.838, -1.532, 9.448], [-1.548, 1.532, 9.448], [-4.645, 1.532, 9.448], [-7.741, 1.532, 9.448], [-10.838, 1.532, 9.448], [-1.548, 4.597, 9.448], [-4.645, 4.597, 9.448], [-6.193, 0.0, 9.536], [-9.289, 0.0, 9.536], [0.0, 3.065, 9.536], [-3.096, 3.065, 9.536], [-6.193, 3.065, 9.536], [-9.289, 3.065, 9.536], [0.0, 6.129, 9.536], [-3.096, 0.0, 9.536], [-6.193, 3.065, 7.312], [-9.289, 3.065, 7.312], [0.0, 0.0, 7.312], [-3.096, 0.0, 7.312], [-6.193, 0.0, 7.312], [-9.289, 0.0, 7.312], [0.0, 3.065, 7.312], [-3.096, 3.065, 7.312], [-4.645, 4.597, 7.06], [-7.741, -1.532, 7.06], [-10.838, -1.532, 7.06], [-1.548, 1.532, 7.06], [-4.645, 1.532, 7.06], [-7.741, 1.532, 7.06], [-10.838, 1.532, 7.06], [-1.548, 4.597, 7.06]]}}], "notes_on_the_results": {"notes": ["the sheet is chemically bound, by over 1 J/m², so mixed states may lie in its gap, and the barriers only say where the free sheet's edges would lie"]}, "run_times": ["starting structure from the learned potential PET-MAD, 2 runs (85 to 101 atoms): 47 to 81 s each on 16 vCPUs (AMD EPYC).", "r²SCAN+rVV10 relaxation in our DFT code (85 atoms): 4,625 s on 16 vCPUs (AMD EPYC).", "r²SCAN+rVV10 single point in our DFT code, 2 runs (85 to 101 atoms): 143 to 216 s each on 60 vCPUs (AMD EPYC).", "r²SCAN+rVV10 single points on the whole and its two parts in our DFT code (85 atoms): 359 s on 16 vCPUs (AMD EPYC).", "r²SCAN+rVV10 relaxation in our DFT code (101 atoms): 2,509 s on 60 vCPUs (AMD EPYC).", "r²SCAN+rVV10 single points on the whole and its two parts in our DFT code (101 atoms): 301 s on 60 vCPUs (AMD EPYC)."]}